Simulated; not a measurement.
{"formula": "La5Te4S", "space_group": "I4/mmm", "property": "relaxed structure and formation energy", "method": {"name": "r²SCAN+rVV10", "program": "dft"}, "notes": ["A learned potential took the relaxation's first steps, and DFT finished it. No distortion of lower symmetry was looked for, except any that an order of spins or orbitals brings, so the crystal may be unstable against one.", "The values with spin–orbit coupling rest on a further run, with no atom moved. All the others leave it out.", "The hull is built from a list of measured and predicted phases of these elements, in the same method. Most of those were relaxed by a learned potential and then loosely by DFT, which in a few left the potential's cell as it was.", "The states at the Fermi level are averaged over about 0.1 eV.", "A label such as La1 counts that element's sites, in the structure's order.", "The formation energy is relative to double hcp La, trigonal Te and orthorhombic S₈.", "Our list of phases has no other structure of this formula, so none was compared."], "values": {"formation_energy_eV_per_atom": -1.92, "energy_above_hull_meV_per_atom": 47, "cohesive_energy_eV_per_atom": 5.34, "band_gap_eV": 0.0, "states_at_fermi_level_per_eV_per_atom": 0.58, "unenhanced_sommerfeld_coefficient_mJ_per_K2_per_mol_of_atoms": 1.37, "density_g_per_cm3": 6.4, "volume_Å3_per_atom": 32.1, "magnetic_order": "none", "formation_energy_with_spin_orbit_eV_per_atom": -1.915, "band_gap_with_spin_orbit_eV": 0.0, "states_at_fermi_level_with_spin_orbit_per_eV_per_atom": 0.59, "dimensions_of_bonding": 3, "is_polar": false, "nearest_neighbours_Å": {"La–S": 2.85, "La–Te": 3.19}, "neighbours": {"La1": "4 S at 3.17 Å and 2 Te at 3.23 Å [LaS₄Te₂ octahedron]", "La2": "6 Te (4 at 3.19, 1 at 3.25 and 1 at 3.28 Å) [LaTe₆ octahedron, angles 84 to 96°]", "La3": "1 S at 2.85 Å and 5 Te (4 at 3.19 and 1 at 3.34 Å) [LaSTe₅ octahedron, angles 83 to 97°]", "Te1": "6 La (4 at 3.19, 1 at 3.23 and 1 at 3.28 Å)", "Te2": "6 La (4 at 3.19, 1 at 3.25 and 1 at 3.34 Å)", "S": "6 La (2 at 2.85 and 4 at 3.17 Å)"}, "lowest_mixture_of_other_formulas": [{"formula": "LaTe", "space_group": "Fm-3m", "share_of_atoms": 0.8, "formation_energy_eV_per_atom": -1.842, "structure_is_from": "the Materials Project"}, {"formula": "LaS", "space_group": "Fm-3m", "share_of_atoms": 0.2, "formation_energy_eV_per_atom": -2.466, "structure_is_from": "the Materials Project"}], "energy_above_that_mixture_meV_per_atom": 47}, "structure": {"cell": {"a": 4.486, "c": 31.901}, "sites": [["La", "2a", 0, 0, 0], ["La", "4e", 0, 0, 0.2041], ["La", "4e", 0, 0, 0.4107], ["Te", "4e", 0, 0, 0.1012], ["Te", "4e", 0, 0, 0.3059], ["S", "2b", 0, 0, 0.5]], "relaxed_in": "r²SCAN+rVV10", "before_relaxation": {"source": "a calculated one from the Alexandria database", "space_group": "I4/mmm", "cell": {"a": 4.5, "c": 32.013}, "sites": [["La", "2a", 0, 0, 0], ["La", "4e", 0, 0, 0.2043], ["La", "4e", 0, 0, 0.4107], ["Te", "4e", 0, 0, 0.101], ["Te", "4e", 0, 0, 0.3059], ["S", "2b", 0, 0, 0.5]]}}, "notes_on_the_results": {"notes": ["Through its 2 Te and 4 S, La1 shares edges with 12 La, and corners with 6 La (La–S/Te–La 180°). Through its 6 Te, La2 shares edges with 12 La, and corners with 6 La (La–Te–La 168 to 180°). Through its 5 Te and 1 S, La3 shares edges with 12 La, and corners with 6 La (La–S/Te–La 166 to 180°).", "No lower state came from starting with parallel or opposed spins."], "on_the_method": {"known_error": "On compounds with a large volume per atom in our tests, it missed measured formation enthalpies by 0.06 eV per atom and volumes by 1.7% on average. Its competing phases and elements may have used any of our builds. Put on one zero, their energies agreed within 0.13 meV per atom in nine of ten, but about one magnetic run in fifty ended in another state."}}, "run_times": {"relaxation_and_ground_state": ["The learned potential PET-MAD, first guess at the structure, which DFT may not use (10 atoms): 14 s on 4 vCPUs (AMD EPYC).", "r²SCAN+rVV10 single point, 9 runs (10 atoms): from 10 s (128 k-points, light settings) to 28 s (128 k-points, spin-polarised, light settings) on 4 vCPUs (AMD EPYC), summing to 2.7 min.", "r²SCAN+rVV10 single point, 3 runs (20 atoms, spin-polarised, light settings): from 13 s (64 k-points) to 24 s (100 k-points) on 16 vCPUs (AMD EPYC), summing to 52 s.", "r²SCAN+rVV10 relaxation (10 atoms, 144 k-points, 5 steps): 10 s on 16 vCPUs (AMD EPYC).", "r²SCAN+rVV10 single point with band energies (10 atoms, 144 k-points, bands at 91 k-points): 13 s on 16 vCPUs (AMD EPYC).", "r²SCAN+rVV10 single point with density of states (10 atoms, 81 k-points, 648-point k-mesh for the density of states): 14 s on 16 vCPUs (AMD EPYC).", "r²SCAN+rVV10+SOC single point with density of states (10 atoms, 81 k-points, 648-point k-mesh for the density of states): 31 s on 16 vCPUs (AMD EPYC).", "Together these used 44 vCPU-minutes."]}}